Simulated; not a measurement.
{"formula": "RbNi2S3", "space_group": "R-3m", "property": "electric field gradients and quadrupole couplings", "method": {"name": "r²SCAN", "program": "our DFT code", "known_error": "In our tests on 74 crystals, 83 quadrupole couplings of various elements lay typically 10% from the measured ones, and within 25% four times in five, though small ones can be far off."}, "notes": ["The gradients are for atoms at rest. Vzz is the tensor's principal value of largest size. A coupling is the size of eQVzz/h, for the isotope's tabulated quadrupole moment Q (Stone, IAEA, INDC(NDS)-0833, 2021). A site's number counts its element's sites in the structure's order."], "caution": "Some of these results are doubtful; see the notes after them.", "values": {"sites": {"Rb": {"Vzz_1e21_V_per_m2": -3.84, "asymmetry": 0.0, "Vzz_axis": "along c", "isotope": "87Rb", "quadrupole_coupling_size_MHz": 12.4, "highest_NQR_line_MHz": 6.2}, "Ni1": {"Vzz_1e21_V_per_m2": 0.49, "asymmetry": 0.0, "isotope": "61Ni", "quadrupole_coupling_size_MHz": 1.9, "highest_NQR_line_MHz": 0.952}, "Ni2": {"Vzz_1e21_V_per_m2": -9.69, "asymmetry": 0.06, "isotope": "61Ni", "quadrupole_coupling_size_MHz": 38.0, "highest_NQR_line_MHz": 19.0}, "S": {"Vzz_1e21_V_per_m2": -3.92, "asymmetry": 0.6, "isotope": "33S", "quadrupole_coupling_size_MHz": 6.57, "highest_NQR_line_MHz": 3.48}}}, "structure": {"cell": {"a": 6.617, "c": 20.251}, "sites": [["Rb", "6c", 0, 0, 0.1943], ["Ni", "3a", 0, 0, 0], ["Ni", "9e", 0.5, 0, 0], ["S", "18h", 0.1621, 0.8379, 0.6111]], "relaxed_in": "r²SCAN", "starting_structure": "a calculated one, made by putting other elements into a structure from the Materials Project or the Crystallography Open Database and relaxing it with the learned potential PET-OMat"}, "ground_state": {"method": "r²SCAN", "program": "our DFT code", "energy_above_hull_meV_per_atom": 13, "magnetic_order": "none"}, "notes_on_the_results": {"notes": ["The gradient at Ni1 and Ni2 is less sure than the known error says. In our repeats of gradients over 0.3 × 10²¹ V/m² that passed our other checks, our DFT code's and VASP's sizes differed by over a quarter at 17 of 48 sites of Ni and 12 of 44 of Ir, against 4% of all others.", "The remaining notes are on the crystal's structure and ground state.", "At its size, the gap in r²SCAN is typically 20 to 40% too narrow, by our tests, and can be under half the real one."]}, "run_times": {"this_property": ["Our DFT code, r²SCAN single point with electric field gradients (12 atoms, 196 k-points): 21 s on 4 vCPUs (Intel Xeon)."]}}